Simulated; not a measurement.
{"formula": "Cs3Ac3PaS8", "space_group": "R-3m", "property": "effective masses", "method": {"name": "r²SCAN+rVV10 without spin–orbit coupling or phonons, as the bare bands' conductivity masses, averaged over each edge's carriers at 300 K", "program": "The DFT code and BoltzTraP2 26.3.1"}, "notes": ["A carrier's mass is the harmonic mean over directions.", "The distance to the next band is the least at one k-point, among the states within 0.1 eV of the edge.", "A density-of-states mass is that of one band with both spins which would hold as many carriers.", "The moments are held in their order, which a real crystal may have lost at 300 K. Another order, even of nearly the same energy, can halve or double a heavy mass.", "Values are capped at 50 mₑ. A heavier mass is only rough, and the interpolation's noise can make it far too light.", "In reality an actinide's 5f bands are much changed by spin–orbit coupling and by correlation, which are left out, so the figures for any edge that is made of them are only a rough guide.", "The remaining notes are on the crystal's structure and ground state.", "Few compounds of Pa have been made, so a missing competing phase is likelier than usual.", "A partly filled 5f shell has several states in r²SCAN, and a calculation can end in one that is up to 0.1 eV per atom above the lowest, with another gap and another ranking of the magnetic orders.", "r²SCAN puts the filled 5f levels of protactinium too high and the empty ones too low, so the real gap may be much wider than r²SCAN's.", "With spin–orbit coupling a gap in r²SCAN+rVV10 is usually too narrow, so it needn't be nearer the real one than the gap without.", "r²SCAN+rVV10 can choose the wrong magnetic order, or give one to a crystal that really has none."], "caution": "Some of these results are doubtful; see the notes after them.", "structure": {"cell": {"a": 8.734, "c": 24.405}, "sites": [["Cs", "9d", 0.5, 0, 0.5], ["Ac", "9e", 0.5, 0, 0], ["Pa", "3a", 0, 0, 0], ["S", "6c", 0, 0, 0.2687], ["S", "18h", 0.1547, 0.8453, 0.0607]], "relaxed_in": "r²SCAN+rVV10", "starting_structure": "a calculated one from the Alexandria database"}, "values": {"electron_mass_mₑ": 0.87, "electron_masses_by_direction_mₑ": {"in the ab plane": 0.85, "along c": 0.93}, "electron_density_of_states_mass_mₑ": 0.52, "effective_density_of_conduction_states_at_300_K_per_cm3": 9.4e+18, "conduction_bottom_at": "Γ", "distance_to_the_next_conduction_band_of_its_spin_eV": 0.3, "distance_to_the_conduction_bottom_of_the_other_spin_eV": 0.07, "hole_mass_mₑ": "over 50", "hole_masses_by_direction_mₑ": {"in the ab plane": "over 50", "along c": "over 50"}, "hole_density_of_states_mass_mₑ": 9.5, "effective_density_of_valence_states_at_300_K_per_cm3": 7.3e+20, "valence_top_at": "Γ", "distance_to_the_next_valence_band_of_its_spin_eV": 2.26, "distance_to_the_valence_top_of_the_other_spin_eV": 2.31}, "ground_state": {"method": "r²SCAN+rVV10", "program": "dft", "energy_above_hull_meV_per_atom": 35, "magnetic_order": "ferromagnetic", "kind_of_order_is_decided_in_this_method": false}, "notes_on_the_results": {"notes": ["Holes, whose edge lies at Γ: 130 mₑ in the ab plane and 110 along c, with a harmonic mean of 120. Their density-of-states mass, that of one band with both spins which would hold as many carriers as all their valleys do, is 9.48 mₑ. At the edge's own wavevector, the next band of its spin lies 2.43 eV lower. Among the states within 0.1 eV of the edge, that vertical distance falls to about 2.26 eV. The other spin's edge lies about 2.31 eV lower.", "The gap of these bands, 0.64 eV, is well under HSE06's, 1.96, so their edges may be other states than the real ones, or have other shapes.", "The remaining notes are on the crystal's structure and ground state.", "The ground state's moments on protactinium are the spins alone, without the orbital moments that spin–orbit coupling brings. The real moments on protactinium, and their order, may be quite different, or they may vanish.", "The magnetic order is undecided, since the lowest states are too close to rank with confidence. The spins lie 8.7 Å or more apart and hardly couple, so they would be paramagnetic at all but the lowest temperatures."], "on_the_method": {"known_error": "We have no test on magnets or on bands as narrow as its holes', whose masses depend strongly on the functional, and whose real carriers often hop as small polarons."}}, "run_times": {"this_property": ["r²SCAN+rVV10 single point with band energies, 5 runs (15 atoms, 128 k-points, spin-polarised): from 33 s (bands at 34 k-points) to 3.6 min (bands at 320 k-points) on 16 vCPUs, summing to 7.7 min.", "BoltzTraP2, band interpolation and Boltzmann transport (15 atoms, 7 bands, 98 irreducible k-points): 3 s on 4 vCPUs (AMD EPYC).", "Together these used 2.1 vCPU-hours."]}}